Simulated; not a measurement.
{"formula": "SrAl3", "space_group": "Pmmn", "property": "orbital make-up of the electronic states", "method": {"name": "r²SCAN, with Löwdin's projections of the states", "program": "our DFT code", "known_error": "In our tests on 61 crystals, our DFT code and VASP agreed within 0.05 eV on a centre and 1 point on a share nine times in ten, but another choice of orbitals often changes a share by 10 to 60% of itself, and typically moves a centre by 0.1 eV, or by 0.3 for an early metal's d and 0.7 for a metal's p."}, "notes": ["Our DFT code projects the states on free atoms' orbitals, made orthogonal by Löwdin's method, and our own script averages over energy, so counts and shares are approximate.", "A shell's centre is the mean energy of the middle 80% of its filled states, over all its element's atoms, and its marks are the means around their 10% and 90% points. Its count includes its share of the bonds, so a formally empty shell has one too.", "Energies are from the Fermi level, and states are counted down to −17 eV. A shell may have gaps between its marks, so its centre is a mean and needn't be a level. Weight in a distant band can pull a mark far out, and the centre too.", "Densities of states are of both spins, and are converged to about 5%, except beside narrow peaks and in dips. Those at the Fermi level are averaged over about 0.1 eV, so beside a steep edge they take in its tail.", "The rest of the states lies in shells that aren't named, such as most elements' outer s, or in no orbital, as between the atoms. Most metals' empty p shells aren't projected on, so their neighbours' counts and shares take in part of that weight.", "The empty d shell of Sr is projected on for the shares, and not for the counts.", "The d shell of Sr is wide enough to take in part of the neighbours' states, so its weight at the Fermi level can be too high."], "values": {"filled_shells": {"Al 3p": {"electrons_per_atom": 2.3, "centre_eV": -3.02, "lower_mark_eV": -7.1, "upper_mark_eV": -0.7}}, "states_at_the_fermi_level_per_eV_per_atom": 0.34, "mean_states_per_eV_per_atom_in_ranges_from_the_fermi_level": {"−1.5 to 0 eV": 0.45, "−0.3 to 0 eV": 0.32, "0 to 0.3 eV": 0.36, "0 to 1.5 eV": 0.43}, "shares_at_the_fermi_level_percent": {"Al 3p": 53, "Sr 4d": 29, "the rest": 19}, "states_at_the_fermi_level_per_eV_per_atom_of_its_element": {"Sr 4d": 0.39, "Al 3p": 0.24}}, "structure": {"origin_choice": 2, "cell": {"a": 4.451, "b": 5.999, "c": 6.994}, "sites": [["Sr", "2a", 0.25, 0.25, 0.0838], ["Al", "2b", 0.25, 0.75, 0.2921], ["Al", "4e", 0.25, 0.5074, 0.6225]], "relaxed_in": "r²SCAN", "starting_structure": "a calculated one from the Alexandria database"}, "ground_state": {"method": "r²SCAN", "program": "our DFT code", "energy_above_hull_meV_per_atom": 68, "magnetic_order": "none"}, "notes_on_the_results": {"notes": ["Within 1.5 eV of the Fermi level the density of states, per eV and atom and averaged over about 0.1 eV, is highest (0.64) at +1.30 eV. Within 1.5 eV of the Fermi level it is lowest (0.31) at −0.20 eV.", "The remaining notes are on the crystal's structure and ground state.", "Another structure of this formula, one from Alexandria in space group P6_3/mmc, lies 23 meV per atom below the crystal."]}, "run_times": {"this_property": ["Our DFT code, r²SCAN single point with density of states, 2 runs (8 atoms, 240 k-points, 1,650-point k-mesh for the density of states): 8 to 17 s each on 16 vCPUs.", "Of these, the runs added for the analysis of the shells (methods run: r²SCAN) used 2.1 vCPU-minutes.", "Of these, the runs added for the analysis of the Fermi level (methods run: r²SCAN) used 4.5 vCPU-minutes.", "A calculation may also rest on runs that weren't added for it."]}}